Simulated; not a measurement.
{"formula": "C12H12CdCl2N2", "space_group": "C2/c", "property": "spin–orbit splittings at the band edges", "method": {"name": "r²SCAN with spin–orbit coupling", "program": "dft", "known_error": "In our tests on 11 semiconductors with no atom heavier than tellurium, r²SCAN's split-off energies were typically 5% under the measured ones (in Carrier and Wei, arXiv:cond-mat/0403409), while its gaps are usually too narrow, and its spin splittings have had only one test against measurement (Sakano et al., arXiv:1205.3005)."}, "notes": ["The bands, and so the gap, were made self-consistent with spin–orbit coupling, with no atom moved.", "The crystal has an inversion, which with time reversal keeps every level twofold, so no band's spins are split.", "Coordinates of k are in the reciprocal axes of the conventional cell.", "The remaining notes are on the crystal's structure and ground state.", "The gap in r²SCAN+rVV10 is typically 20 to 30% too narrow, by our tests."], "structure": {"cell": {"a": 19.639, "b": 9.217, "c": 7.097, "beta": 105.62}, "sites": [["N", "8f", 0.0645, 0.2041, 0.3815], ["H", "8f", 0.0504, 0.1583, 0.8327], ["H", "8f", 0.1492, 0.3187, 0.5457], ["H", "8f", 0.1699, 0.1458, 0.0454], ["H", "8f", 0.2358, 0.2855, 0.3044], ["H", "8f", 0.2493, 0.0679, 0.8385], ["H", "8f", 0.2167, 0.4647, 0.3612], ["Cd", "4e", 0, 0.4136, 0.25], ["C", "8f", 0.0359, 0.0751, 0.3179], ["C", "8f", 0.0731, 0.053, 0.8786], ["C", "8f", 0.13, 0.2104, 0.4988], ["C", "8f", 0.1411, 0.0456, -0.0004], ["C", "8f", 0.172, 0.0886, 0.5606], ["C", "8f", 0.2457, 0.1026, 0.6889], ["Cl", "8f", 0.0826, 0.4174, 0.9959]], "relaxed_in": "r²SCAN+rVV10", "starting_structure": "a measured one from the Crystallography Open Database"}, "values": {"r²SCAN_gap_without_the_coupling_eV": 3.02, "r²SCAN_gap_with_the_coupling_eV": 3.02, "valence_top_at": "zone-boundary point k = (1, 0, 0)", "conduction_bottom_at": "Γ", "valence_spin_splitting_meV": 0, "valence_spin_splitting_coefficient_α_eV_Å": 0, "conduction_spin_splitting_meV": 0, "conduction_spin_splitting_coefficient_α_eV_Å": 0}, "ground_state": {"method": "r²SCAN+rVV10", "program": "dft", "energy_above_hull_meV_per_atom": 153, "magnetic_order": "none"}, "notes_on_the_results": {"notes": ["Without the coupling, neither edge is a threefold level that lies clear of the other bands, so no split-off energy is given.", "The remaining notes are on the crystal's structure and ground state.", "Its volume ends 5% smaller than in the measured structure from which it began. The calculation leaves out thermal and zero-point expansion."]}, "run_times": {"this_property": ["r²SCAN single point, 2 runs (58 atoms): 11 s (16 k-points) and 17 s (64 k-points) on 16 vCPUs (AMD EPYC).", "r²SCAN single point with band energies, 2 runs (58 atoms, 16 k-points): 8 s (bands at 10 k-points) and 19 s (bands at 46 k-points) on 16 vCPUs (AMD EPYC).", "r²SCAN+SOC single point with band energies (58 atoms, 16 k-points, with a search for the band edges over many further k-points): 40 s on 16 vCPUs (AMD EPYC).", "Together these used 25 vCPU-minutes."]}}